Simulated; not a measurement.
{"formula": "Ta2Nb3O12", "space_group": "Pbcn", "property": "electric field gradients and quadrupole couplings", "method": {"name": "r²SCAN", "program": "dft", "known_error": "In our tests on 74 crystals, none a known magnet or with a U, 83 quadrupole couplings lay typically 10% from the measured ones, but small ones can be far off, and in four salts with nearly degenerate d orbitals Fe's Mössbauer splittings were mostly 1.6 to 3 times too large."}, "notes": ["The gradients are for atoms at rest. Vzz is the tensor's principal value of largest size. A coupling is the size of eQVzz/h, for the isotope's tabulated quadrupole moment Q (Stone, IAEA, INDC(NDS)-0833, 2021). A site's number counts its element's sites in the structure's order.", "Spin–orbit coupling is left out, which can move the gradients at and beside Ta. In our tests it moved some heavy elements' by next to nothing, and Bi's in Bi₂Se₃ by over half.", "The gradients are those of the magnetic state, whose order, uneven filling of the orbitals or slight distortion can give a site a gradient or an asymmetry that the structure's symmetry forbids. Where it makes a site's atoms differ, the largest is given. An NQR line leaves out the hyperfine field of that order, which would split it.", "The remaining notes are on the crystal's structure and ground state.", "Without a U, r²SCAN can turn an insulating oxide or halide with moments into a metal.", "r²SCAN can give a metal moments that are too large, or that the real one lacks, and can choose the wrong order."], "caution": "Some of these results are doubtful; see the notes after them.", "structure": {"cell": {"a": 13.411, "b": 9.568, "c": 9.656}, "sites": [["Ta", "8d", 0.1184, 0.2492, 0.0316], ["Nb", "4c", 0, 0.9738, 0.25], ["Nb", "8d", 0.1431, 0.3906, 0.3866], ["O", "8d", 0.0233, 0.313, 0.4374], ["O", "8d", 0.0694, 0.138, 0.8735], ["O", "8d", 0.0887, 0.0872, 0.1558], ["O", "8d", 0.1377, 0.4183, 0.9181], ["O", "8d", 0.1603, 0.3546, 0.1996], ["O", "8d", 0.2459, 0.3136, 0.492]], "relaxed_in": "r²SCAN", "starting_structure": "a calculated one from the Materials Project"}, "values": {"sites": {"Ta": {"Vzz_1e21_V_per_m2": 3.86, "asymmetry": 0.32, "isotope": "181Ta", "quadrupole_coupling_size_MHz": 296, "highest_NQR_line_MHz": 62.8}, "Nb1": {"Vzz_1e21_V_per_m2": 1.78, "asymmetry": 0.21, "Vzz_axis": "at 41° to its shortest bond (to O)", "isotope": "93Nb", "quadrupole_coupling_size_MHz": 13.7, "highest_NQR_line_MHz": 2.28}, "Nb2": {"Vzz_1e21_V_per_m2": 2.55, "asymmetry": 0.56, "Vzz_axis": "at 27° to its shortest bond (to O)", "isotope": "93Nb", "quadrupole_coupling_size_MHz": 19.7, "highest_NQR_line_MHz": 3.2}, "O1": {"Vzz_1e21_V_per_m2": 2.43, "asymmetry": 0.11, "isotope": "17O", "quadrupole_coupling_size_MHz": 1.5, "highest_NQR_line_MHz": 0.449}, "O2": {"Vzz_1e21_V_per_m2": 2.39, "asymmetry": 0.14, "isotope": "17O", "quadrupole_coupling_size_MHz": 1.48, "highest_NQR_line_MHz": 0.441}, "O3": {"Vzz_1e21_V_per_m2": 2.22, "asymmetry": 0.17, "isotope": "17O", "quadrupole_coupling_size_MHz": 1.38, "highest_NQR_line_MHz": 0.41}, "O4": {"Vzz_1e21_V_per_m2": 2.27, "asymmetry": 0.18, "isotope": "17O", "quadrupole_coupling_size_MHz": 1.4, "highest_NQR_line_MHz": 0.419}, "O5": {"Vzz_1e21_V_per_m2": 2.1, "asymmetry": 0.25, "isotope": "17O", "quadrupole_coupling_size_MHz": 1.3, "highest_NQR_line_MHz": 0.385}, "O6": {"Vzz_1e21_V_per_m2": 2.21, "asymmetry": 0.05, "isotope": "17O", "quadrupole_coupling_size_MHz": 1.37, "highest_NQR_line_MHz": 0.409}}}, "ground_state": {"method": "r²SCAN", "program": "dft", "energy_above_hull_meV_per_atom": 98, "magnetic_order": "ferromagnetic", "kind_of_order_is_decided_in_this_method": false}, "notes_on_the_results": {"notes": ["By Löwdin's projections, Nb1's d orbitals hold 3.09 electrons, and dxy + dx²−y² − (dxz + dyz)/2 − dz² is +0.05, with z along the axis of Vzz; Nb2's d orbitals hold 3.09 electrons, and dxy + dx²−y² − (dxz + dyz)/2 − dz² is +0.03, with z along the axis of Vzz. These counts move charge from anions to cations, so they compare only between sites with like neighbours, and to about 0.03 electron. A positive imbalance makes Vzz more positive, but uneven p orbitals, which aren't counted, often outweigh it.", "At Ta, O1, O2, O3, O4, O5 and O6, a coarser mesh of k-points may change the gradient by up to a quarter, or by 0.04 × 10²¹ V/m² where it is small.", "The remaining notes are on the crystal's structure and ground state.", "The crystal's relaxation began in space group P2_1/c with 68 atoms in the primitive cell, and ended within 0.03 Å of the higher symmetry of space group Pbcn.", "The magnetic order is undecided, since the lowest states are too close to rank with confidence.", "The ground state's Fermi level lies about 0.4 eV above a gap of about 3.7 eV, with 4 electrons between them for every 68 atoms."]}, "run_times": {"this_property": ["r²SCAN single point with electric field gradients, 2 runs (68 atoms, spin-polarised): 3.0 min (54 k-points) and 4.4 min (96 k-points) on 16 vCPUs (AMD EPYC).", "r²SCAN single point (68 atoms, 72 k-points, spin-polarised): 4.3 min on 16 vCPUs (AMD EPYC).", "Together these used 3.1 vCPU-hours."]}}